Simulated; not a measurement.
{"material": "amorphous SiO₂/largely crystalline HfO₂ with an oxide layer of 75% Zr and 25% P", "family": "dipole layers between amorphous silica and largely crystalline hafnia", "design": {"dopant": "P", "codopant": "Zr", "share": 75}, "added_cations_1e14_per_cm2": {"P": 1.81, "Zr": 5.44}, "method": "Learned potentials made this structure. NEP89 quenched the two films, and PET-MAD relaxed them, and then, with every mass set to 25 u, melted the middle of the stack at 5000 K, held it at 3200 K for 4.5 ps, cooled it to 1400 K in 9 ps and then to 100 K, and relaxed it. r²SCAN at 500 eV (PAW, Γ point, dipole correction) then relaxed it for up to 12 steps, towards 0.12 eV/Å. Atoms tagged 0 stayed where the potentials put them, and those tagged 2 moved as one body. The undoped stacks' and crystalline oxides' values were calculated beforehand in the DFT code, with the same PAW files. A threshold shift is the vacuum step of a blank, which is the same stack with a layer of HfO₂, less this stack's. In trials with P alone, no chain of bonds joined the silica to the hafnia in 3 of 16 cells. The shift of such a cell is that of two separate faces with the oxide between them, and not of a bonded gate stack.", "check_against_measurements": "This method missed its check: for six elements, differences between mean shifts were 0.32 V off, where 0.25 was allowed and predicting no change gives 0.44. That supports a large change's direction, and not its size. The other quantities are unchecked. No measured shift was compared for P. No measured shift was compared for Zr.", "limits": "There is no silicon channel, gate metal or fixed charge, and the layer was put at the interface by hand. The potentials have no explicit long-range electrostatics. PET-MAD's energies favour large dipoles more than r²SCAN's do, so it probably exaggerates differences between layers. The slab's free faces can set its gap. The melt's height is fixed by an assumed volume for each oxide, which the added thickness mostly repeats.", "note": "This is one small glass. Its step scatters from glass to glass by 0.6 to 1.2 V, depending on the layer, so only the mean of many is a prediction. A state's shares are as the DFT code divides it among the atoms, and another division would give other shares.", "zero_of_the_shifts": "The blank only adds HfO₂ to HfO₂, which should shift nothing, yet its vacuum step lies 0.26 ± 0.05 V from that of the stack with no layer, for an unknown cause. So the zero of these shifts is unsure by about that much, and those from the blank were mostly more negative than the measured ones. This layer's mean shift is negative from the blank and positive from the stack with no layer, so the calculation doesn't show which way it moves a threshold.", "threshold_shift_of_all_cells_V": {"mean": -0.114, "standard_error": 0.075, "cells": 125, "mean_from_the_stack_with_no_layer": 0.138}, "r2SCAN": {"vacuum_step_hafnia_less_silica_eV": 0.043, "slab_gap_eV": 4.218, "highest_filled_state_shares": {"Si": 0.0, "O": 0.95, "Hf": 0.05, "Zr": 0.0, "P": 0.0}, "lowest_empty_state_shares": {"Si": 0.01, "O": 0.34, "Hf": 0.13, "Zr": 0.52, "P": 0.0}, "threshold_shift_V": -0.44, "largest_force_left_eV_per_angstrom": 0.064, "dopants": {"P": {"effective_coordination_number": 3.98, "oxygen_bond_angstrom": 1.527, "share_of_its_oxygens_on_Si": 0.38, "share_of_its_oxygens_on_Hf": 0.38}, "Zr": {"effective_coordination_number": 5.09, "oxygen_bond_angstrom": 2.069, "share_of_its_oxygens_on_Si": 0.31, "share_of_its_oxygens_on_Hf": 0.5}}, "Si_O_Si_bridges": 43, "oxygens_on_one_Si": 10, "O_O_bonds": 0}, "structure_from_the_learned_potentials": {"cell_angstrom": [10.5, 10.5, 30.0], "elements": "Si O O Si Si Si Si O O Si Si O Si O O O O O O Si O O Si O O O O Si O Si O Si O O O O O O Si O O O Si O Si O Si Si O Si O Si Si O O Si O O O O O O O Si O Si O O O O O O O O O O Hf O O O O O O Hf Hf O Hf Hf Hf Hf O Hf O O Hf Hf Hf O O O O O O Hf Hf O O O O O O O Hf O O Hf O O O O O Hf O Hf O O O O O O O Hf O Hf O Hf Hf O O O Hf O Hf Hf Zr O O O O O P O O O O O O O O Zr Zr P O Zr O O Zr Zr O", "tags": "1110011111001010100011011001101010001010101110000111001010011011011101011112112112111111121112112111212211211121221112212111221212211211211122111111111111111111111111111", "positions_angstrom": [[9.182, 9.787, 13.652], [4.191, 4.838, 10.529], [2.93, 8.221, 11.238], [3.596, 3.694, 6.474], [5.059, 10.08, 8.294], [7.849, 2.974, 12.261], [4.212, 5.256, 12.14], [9.944, 10.077, 12.249], [7.686, 2.672, 15.385], [1.561, 7.432, 11.322], [6.963, 6.134, 8.061], [6.933, 4.547, 8.352], [9.718, 9.402, 10.779], [4.485, 0.013, 5.083], [7.99, 4.398, 13.231], [4.47, 0.942, 7.597], [1.308, 1.869, 12.075], [0.477, 1.61, 7.741], [4.698, 9.013, 7.146], [1.615, 8.083, 6.932], [5.61, 4.528, 12.605], [10.146, 5.733, 9.212], [4.222, 6.594, 6.426], [9.307, 2.333, 12.612], [7.873, 3.499, 10.718], [10.227, 4.294, 7.083], [6.672, 10.283, 8.46], [4.111, 9.294, 11.046], [3.546, 2.23, 13.089], [5.058, 1.201, 6.08], [6.772, 1.861, 12.641], [3.952, 9.093, 5.682], [9.987, 10.456, 9.583], [4.401, 7.62, 5.146], [2.312, 8.982, 5.723], [0.42, 6.954, 6.86], [2.87, 4.747, 12.905], [8.428, 6.353, 7.358], [4.257, 3.47, 9.616], [5.656, 6.439, 7.169], [0.331, 8.222, 10.686], [4.059, 3.789, 8.021], [2.878, 1.614, 11.729], [3.276, 2.402, 10.39], [7.161, 3.234, 9.279], [4.502, 2.638, 5.63], [7.608, 0.792, 7.561], [0.862, 3.185, 7.558], [8.03, 2.126, 8.433], [6.943, 7.799, 10.825], [0.9, 8.854, 20.135], [0.761, 4.878, 10.024], [9.959, 5.845, 7.599], [2.048, 3.235, 6.458], [8.248, 8.753, 10.694], [10.395, 0.1, 7.994], [6.778, 7.056, 9.39], [1.39, 3.783, 8.984], [3.802, 5.15, 5.825], [4.119, 9.76, 9.514], [3.478, 0.119, 11.768], [8.996, 0.065, 7.132], [0.19, 4.142, 11.328], [6.778, 5.569, 13.078], [0.916, 9.347, 7.733], [0.258, 3.034, 12.5], [5.688, 2.702, 9.669], [5.001, 9.508, 13.767], [6.688, 1.162, 6.245], [1.764, 6.023, 10.587], [2.917, 7.122, 7.341], [5.631, 8.716, 11.202], [1.185, 8.331, 17.509], [1.368, 1.489, 19.782], [9.142, 9.933, 20.44], [6.972, 0.122, 24.917], [3.462, 5.138, 18.182], [1.503, 8.822, 14.704], [8.902, 5.898, 23.277], [4.124, 2.241, 20.838], [0.311, 0.293, 17.268], [10.166, 3.858, 22.535], [1.802, 6.413, 19.089], [0.366, 6.374, 17.692], [0.733, 3.248, 18.633], [9.215, 7.752, 17.932], [5.401, 9.738, 17.36], [8.012, 3.84, 19.248], [0.344, 2.266, 21.497], [5.499, 5.698, 23.786], [1.238, 3.987, 20.528], [5.794, 2.316, 22.029], [3.474, 6.336, 15.379], [3.812, 9.289, 23.745], [5.546, 6.732, 20.185], [0.068, 5.783, 21.942], [7.838, 7.476, 22.57], [3.274, 10.203, 20.696], [9.981, 2.886, 16.792], [6.591, 8.279, 21.137], [6.884, 4.699, 24.76], [8.309, 10.408, 18.17], [0.604, 7.399, 23.04], [5.732, 9.74, 23.726], [10.106, 9.481, 18.641], [6.984, 5.753, 18.973], [7.646, 2.564, 22.827], [6.733, 3.223, 20.493], [2.984, 3.288, 15.324], [3.688, 7.576, 21.229], [2.224, 2.361, 22.661], [4.456, 6.752, 12.737], [2.976, 0.433, 22.489], [6.297, 7.769, 23.897], [9.392, 7.273, 21.159], [5.814, 2.651, 16.693], [9.556, 2.634, 19.878], [6.617, 0.154, 22.109], [4.858, 3.985, 22.763], [3.139, 9.897, 18.233], [3.745, 6.43, 24.288], [3.106, 3.992, 21.544], [6.645, 0.387, 16.123], [2.733, 8.3, 19.532], [8.78, 9.155, 23.188], [10.124, 0.69, 22.632], [0.383, 3.815, 13.972], [9.136, 2.285, 24.866], [9.399, 0.293, 14.88], [2.072, 5.524, 22.254], [4.692, 1.176, 23.313], [7.124, 9.905, 20.097], [4.496, 1.371, 17.398], [8.414, 0.814, 23.747], [1.564, 4.864, 17.006], [10.389, 9.126, 21.961], [8.538, 3.941, 23.962], [5.048, 4.382, 17.198], [7.437, 2.562, 17.879], [4.191, 5.026, 20.097], [2.695, 7.557, 23.044], [1.69, 9.488, 22.793], [3.482, 1.237, 19.232], [2.108, 9.815, 16.416], [6.3, 0.404, 14.008], [6.51, 6.265, 14.489], [0.549, 6.513, 15.234], [8.686, 5.54, 16.406], [4.232, 7.121, 18.579], [2.796, 3.18, 18.526], [0.601, 7.704, 14.26], [6.291, 8.12, 16.218], [9.909, 4.955, 18.81], [9.673, 8.223, 14.079], [6.514, 8.422, 18.696], [3.945, 9.036, 16.09], [7.215, 6.642, 11.935], [5.541, 0.255, 19.282], [1.158, 7.096, 12.934], [9.125, 3.996, 15.267], [2.179, 5.05, 14.748], [3.464, 2.037, 14.615], [2.621, 0.868, 15.063], [4.9, 7.637, 14.614], [7.634, 9.581, 13.405], [6.338, 5.982, 21.964], [7.445, 6.967, 17.363], [8.783, 1.134, 16.651], [4.978, 1.945, 14.899]]}, "structure_after_r2SCAN": {"cell_angstrom": [10.5, 10.5, 30.0], "elements": "Si O O Si Si Si Si O O Si Si O Si O O O O O O Si O O Si O O O O Si O Si O Si O O O O O O Si O O O Si O Si O Si Si O Si O Si Si O O Si O O O O O O O Si O Si O O O O O O O O O O Hf O O O O O O Hf Hf O Hf Hf Hf Hf O Hf O O Hf Hf Hf O O O O O O Hf Hf O O O O O O O Hf O O Hf O O O O O Hf O Hf O O O O O O O Hf O Hf O Hf Hf O O O Hf O Hf Hf Zr O O O O O P O O O O O O O O Zr Zr P O Zr O O Zr Zr O", "tags": "1110011111001010100011011001101010001010101110000111001010011011011101011112112112111111121112112111212211211121221112212111221212211211211122111111111111111111111111111", "positions_angstrom": [[9.501, 9.653, 13.613], [4.362, 4.824, 10.479], [3.152, 8.138, 11.296], [3.596, 3.694, 6.474], [5.059, 10.08, 8.294], [8.078, 2.9, 12.172], [4.47, 5.204, 12.085], [10.247, 9.916, 12.204], [8.026, 2.516, 15.248], [1.753, 7.405, 11.214], [6.963, 6.134, 8.061], [6.933, 4.547, 8.352], [9.919, 9.334, 10.72], [4.485, 0.013, 5.083], [8.242, 4.3, 13.145], [4.47, 0.942, 7.597], [1.51, 1.81, 12.032], [0.477, 1.61, 7.741], [4.698, 9.013, 7.146], [1.615, 8.083, 6.932], [5.862, 4.439, 12.51], [10.168, 5.738, 9.217], [4.222, 6.594, 6.426], [9.539, 2.26, 12.498], [8.02, 3.498, 10.656], [10.227, 4.294, 7.083], [6.672, 10.283, 8.46], [4.302, 9.24, 11.07], [3.801, 2.205, 13.001], [5.058, 1.201, 6.08], [7.03, 1.745, 12.502], [3.952, 9.093, 5.682], [10.044, 10.476, 9.586], [4.401, 7.62, 5.146], [2.312, 8.982, 5.723], [0.42, 6.954, 6.86], [3.126, 4.718, 12.848], [8.428, 6.353, 7.358], [4.343, 3.453, 9.588], [5.656, 6.439, 7.169], [0.594, 8.236, 10.492], [4.059, 3.789, 8.021], [3.071, 1.568, 11.687], [3.373, 2.374, 10.336], [7.213, 3.245, 9.273], [4.502, 2.638, 5.63], [7.608, 0.792, 7.561], [0.862, 3.185, 7.558], [8.03, 2.126, 8.433], [7.128, 7.758, 10.804], [1.408, 8.675, 19.956], [0.824, 4.906, 10.0], [9.959, 5.845, 7.599], [2.048, 3.235, 6.458], [8.463, 8.66, 10.64], [10.395, 0.1, 7.994], [6.832, 7.047, 9.382], [1.39, 3.783, 8.984], [3.802, 5.15, 5.825], [4.187, 9.682, 9.53], [3.666, 0.078, 11.756], [8.996, 0.065, 7.132], [0.358, 4.17, 11.343], [7.042, 5.467, 12.993], [0.916, 9.347, 7.733], [0.479, 2.988, 12.433], [5.761, 2.672, 9.657], [5.304, 9.419, 13.647], [6.688, 1.162, 6.245], [1.917, 6.012, 10.444], [2.917, 7.122, 7.341], [5.846, 8.716, 11.161], [1.626, 8.154, 17.355], [1.877, 1.256, 19.624], [9.629, 9.689, 20.288], [7.516, -0.135, 24.748], [3.919, 4.953, 18.065], [1.891, 8.668, 14.561], [9.446, 5.642, 23.108], [4.675, 2.01, 20.664], [0.774, 0.152, 17.136], [10.71, 3.601, 22.367], [2.273, 6.242, 19.003], [0.81, 6.205, 17.648], [1.208, 3.028, 18.485], [9.666, 7.57, 17.806], [5.844, 9.572, 17.225], [8.513, 3.65, 19.08], [0.861, 2.016, 21.332], [6.044, 5.442, 23.618], [1.755, 3.743, 20.368], [6.334, 2.076, 21.872], [3.845, 6.2, 15.294], [4.356, 9.033, 23.576], [6.049, 6.491, 20.05], [0.613, 5.519, 21.755], [8.382, 7.22, 22.402], [3.822, 9.961, 20.53], [10.351, 2.749, 16.675], [7.14, 8.025, 20.968], [7.428, 4.443, 24.592], [8.764, 10.205, 18.021], [1.148, 7.143, 22.872], [6.276, 9.484, 23.558], [10.581, 9.304, 18.492], [7.464, 5.558, 18.804], [8.19, 2.308, 22.659], [7.284, 3.067, 20.373], [3.309, 3.136, 15.273], [4.225, 7.348, 21.07], [2.768, 2.105, 22.493], [4.782, 6.684, 12.663], [3.52, 0.177, 22.321], [6.842, 7.512, 23.728], [9.944, 7.019, 20.991], [6.235, 2.486, 16.544], [10.054, 2.399, 19.7], [7.161, -0.103, 21.941], [5.402, 3.729, 22.595], [3.603, 9.705, 18.088], [4.29, 6.173, 24.12], [3.639, 3.735, 21.402], [7.05, 0.25, 15.98], [3.256, 8.113, 19.398], [9.325, 8.899, 23.02], [10.669, 0.433, 22.463], [0.681, 3.708, 13.909], [9.681, 2.029, 24.698], [9.781, 0.213, 14.77], [2.617, 5.268, 22.086], [5.236, 0.919, 23.145], [7.616, 9.676, 19.936], [4.932, 1.181, 17.238], [8.958, 0.558, 23.579], [1.988, 4.707, 16.92], [10.934, 8.869, 21.801], [9.082, 3.684, 23.793], [5.483, 4.216, 17.04], [7.841, 2.367, 17.752], [4.692, 4.796, 19.942], [3.24, 7.3, 22.876], [2.235, 9.232, 22.624], [3.971, 1.039, 19.075], [2.521, 9.649, 16.286], [6.623, 0.284, 13.884], [6.816, 6.126, 14.424], [0.923, 6.378, 15.126], [9.086, 5.374, 16.307], [4.714, 6.916, 18.428], [3.269, 2.977, 18.366], [0.917, 7.586, 14.179], [6.715, 8.009, 16.067], [10.391, 4.76, 18.74], [9.984, 8.131, 14.155], [6.972, 8.234, 18.539], [4.357, 8.879, 15.961], [7.461, 6.576, 11.873], [6.046, 0.074, 19.115], [1.275, 7.027, 12.776], [9.458, 3.847, 15.163], [2.524, 4.919, 14.73], [3.8, 1.922, 14.516], [3.004, 0.713, 14.93], [5.252, 7.532, 14.54], [7.959, 9.435, 13.351], [6.86, 5.732, 21.79], [7.874, 6.823, 17.211], [9.18, 0.986, 16.55], [5.322, 1.842, 14.751]]}, "run_times": ["melt and quench of 2 cells with the learned potential PET-MAD, 64 runs (169 atoms): 2,249 to 5,240 s each on 4 vCPUs (AMD EPYC, Intel Xeon).", "r²SCAN relaxation, 126 runs (169 atoms): 118 to 813 s each on 16 vCPUs (AMD EPYC, Intel Xeon).", "HSE06 single point, 3 runs (169 atoms): 500 to 731 s each on 16 vCPUs (AMD EPYC)."]}